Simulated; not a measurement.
{"formula": "C22H30CuN4O14S2", "space_group": "P-1", "property": "electric field gradients and quadrupole couplings", "method": {"name": "r²SCAN+rVV10", "program": "dft", "known_error": "In our tests on 74 crystals, none a known magnet or with a U, 83 quadrupole couplings lay typically 10% from the measured ones, but small ones can be far off, and in four salts with nearly degenerate d orbitals Fe's Mössbauer splittings were mostly 1.6 to 3 times too large."}, "notes": ["The gradients are for atoms at rest. Vzz is the tensor's principal value of largest size. A coupling is the size of eQVzz/h, for the isotope's tabulated quadrupole moment Q (Stone, IAEA, INDC(NDS)-0833, 2021). A site's number counts its element's sites in the structure's order.", "The gradients are those of the magnetic state, whose order, uneven filling of the orbitals or slight distortion can give a site a gradient or an asymmetry that the structure's symmetry forbids. Where it makes a site's atoms differ, the largest is given. An NQR line leaves out the hyperfine field of that order, which would split it.", "Our tests had no ²H, and no ¹⁴N in a molecule. Where water or a CH₃, NH₃ or NH₄ group turns, a measured coupling is an average, and can be far smaller.", "The remaining notes are on the crystal's structure and ground state.", "r²SCAN binds monovalent Cu in oxides too weakly against divalent Cu and the metal, by about 0.1 eV for each Cu atom in our test against measurement. So it makes Cu₂O unstable against CuO and Cu, though the real one is stable.", "Without a U, the gap in r²SCAN+rVV10 of a compound with moments on an open d shell can be several times too narrow.", "r²SCAN+rVV10 can choose the wrong magnetic order, or give one to a crystal that really has none."], "caution": "Some of these results are doubtful; see the notes after them.", "structure": {"cell": {"a": 7.467, "b": 9.966, "c": 10.589, "alpha": 108.26, "beta": 109.55, "gamma": 101.4}, "sites": [["N", "2i", 0.1672, 0.2164, 0.0751], ["N", "2i", 0.2618, 0.9653, 0.074], ["H", "2i", -0.0054, 0.2299, 0.8839], ["H", "2i", 0.002, 0.6822, 0.3146], ["H", "2i", 0.0377, 0.6479, 0.6206], ["H", "2i", 0.1395, 0.5379, 0.6739], ["H", "2i", 0.1536, 0.3284, 0.6178], ["H", "2i", 0.174, 0.5005, 0.9696], ["H", "2i", 0.1651, 0.7797, 0.8801], ["H", "2i", 0.2585, 0.8924, 0.3841], ["H", "2i", 0.2742, 0.1465, 0.7726], ["H", "2i", 0.306, 0.9127, 0.6242], ["H", "2i", 0.3245, 0.6762, 0.6018], ["H", "2i", 0.3334, 0.7668, 0.4128], ["H", "2i", 0.4456, 0.6409, 0.2289], ["H", "2i", 0.4575, 0.6984, 0.9684], ["H", "2i", 0.5385, 0.4981, 0.38], ["Cu", "1a", 0, 0, 0], ["C", "2i", 0.1177, 0.2931, 0.9924], ["C", "2i", 0.2171, 0.445, 0.0421], ["C", "2i", 0.2835, 0.8431, 0.9903], ["C", "2i", 0.3213, 0.2881, 0.2097], ["C", "2i", 0.3685, 0.5211, 0.1841], ["C", "2i", 0.3889, 0.1988, 0.2988], ["C", "2i", 0.4037, 0.1145, 0.8177], ["C", "2i", 0.4093, 0.0541, 0.209], ["C", "2i", 0.4211, 0.4417, 0.2691], ["C", "2i", 0.4217, 0.984, 0.7336], ["C", "2i", 0.4486, 0.7992, 0.0403], ["O", "2i", 0.0152, 0.0468, 0.2378], ["O", "2i", 0.1325, 0.3795, 0.7035], ["O", "2i", 0.1664, 0.6334, 0.6617], ["O", "2i", 0.1788, 0.2942, 0.4434], ["O", "2i", 0.233, 0.7846, 0.3393], ["O", "2i", 0.2857, 0.0853, 0.4694], ["O", "2i", 0.4358, 0.7129, 0.5738], ["S", "2i", 0.1982, 0.1503, 0.3684]], "relaxed_in": "r²SCAN+rVV10", "starting_structure": "a measured one from the Crystallography Open Database"}, "values": {"sites": {"N1": {"Vzz_1e21_V_per_m2": -5.7, "asymmetry": 0.06, "isotope": "14N", "quadrupole_coupling_size_MHz": 2.82, "highest_NQR_line_MHz": 2.16}, "N2": {"Vzz_1e21_V_per_m2": -5.66, "asymmetry": 0.06, "isotope": "14N", "quadrupole_coupling_size_MHz": 2.8, "highest_NQR_line_MHz": 2.14}, "H1": {"Vzz_1e21_V_per_m2": 2.75, "asymmetry": 0.08, "isotope": "2H", "quadrupole_coupling_size_MHz": 0.19, "highest_NQR_line_MHz": 0.146}, "H2": {"Vzz_1e21_V_per_m2": 3.09, "asymmetry": 0.12, "isotope": "2H", "quadrupole_coupling_size_MHz": 0.213, "highest_NQR_line_MHz": 0.167}, "H3": {"Vzz_1e21_V_per_m2": 3.7, "asymmetry": 0.11, "isotope": "2H", "quadrupole_coupling_size_MHz": 0.256, "highest_NQR_line_MHz": 0.199}, "H4": {"Vzz_1e21_V_per_m2": 2.98, "asymmetry": 0.14, "isotope": "2H", "quadrupole_coupling_size_MHz": 0.206, "highest_NQR_line_MHz": 0.162}, "H5": {"Vzz_1e21_V_per_m2": 3.83, "asymmetry": 0.11, "isotope": "2H", "quadrupole_coupling_size_MHz": 0.265, "highest_NQR_line_MHz": 0.205}, "H6": {"Vzz_1e21_V_per_m2": 2.89, "asymmetry": 0.06, "isotope": "2H", "quadrupole_coupling_size_MHz": 0.2, "highest_NQR_line_MHz": 0.153}, "H7": {"Vzz_1e21_V_per_m2": 2.79, "asymmetry": 0.07, "isotope": "2H", "quadrupole_coupling_size_MHz": 0.193, "highest_NQR_line_MHz": 0.148}, "H8": {"Vzz_1e21_V_per_m2": 3.57, "asymmetry": 0.13, "isotope": "2H", "quadrupole_coupling_size_MHz": 0.247, "highest_NQR_line_MHz": 0.193}, "H9": {"Vzz_1e21_V_per_m2": 2.83, "asymmetry": 0.04, "isotope": "2H", "quadrupole_coupling_size_MHz": 0.196, "highest_NQR_line_MHz": 0.149}, "H10": {"Vzz_1e21_V_per_m2": 2.91, "asymmetry": 0.05, "isotope": "2H", "quadrupole_coupling_size_MHz": 0.201, "highest_NQR_line_MHz": 0.153}, "H11": {"Vzz_1e21_V_per_m2": 2.25, "asymmetry": 0.19, "isotope": "2H", "quadrupole_coupling_size_MHz": 0.155, "highest_NQR_line_MHz": 0.124}, "H12": {"Vzz_1e21_V_per_m2": 3.78, "asymmetry": 0.12, "isotope": "2H", "quadrupole_coupling_size_MHz": 0.261, "highest_NQR_line_MHz": 0.204}, "H13": {"Vzz_1e21_V_per_m2": 2.83, "asymmetry": 0.05, "isotope": "2H", "quadrupole_coupling_size_MHz": 0.195, "highest_NQR_line_MHz": 0.149}, "H14": {"Vzz_1e21_V_per_m2": 2.85, "asymmetry": 0.05, "isotope": "2H", "quadrupole_coupling_size_MHz": 0.197, "highest_NQR_line_MHz": 0.15}, "H15": {"Vzz_1e21_V_per_m2": 2.79, "asymmetry": 0.05, "isotope": "2H", "quadrupole_coupling_size_MHz": 0.193, "highest_NQR_line_MHz": 0.147}, "Cu": {"Vzz_1e21_V_per_m2": -10.4, "asymmetry": 0.22, "Vzz_axis": "at 90° to its shortest bond (to N)", "isotope": "63Cu", "quadrupole_coupling_size_MHz": 55.2, "highest_NQR_line_MHz": 27.8}, "C1": {"Vzz_1e21_V_per_m2": -3.11, "asymmetry": 0.98}, "C2": {"Vzz_1e21_V_per_m2": 3.17, "asymmetry": 0.08}, "C3": {"Vzz_1e21_V_per_m2": 3.16, "asymmetry": 0.98}, "C4": {"Vzz_1e21_V_per_m2": 2.14, "asymmetry": 0.92}, "C5": {"Vzz_1e21_V_per_m2": 4.21, "asymmetry": 0.02}, "C6": {"Vzz_1e21_V_per_m2": 1.83, "asymmetry": 0.46}, "C7": {"Vzz_1e21_V_per_m2": 4.23, "asymmetry": 0.05}, "C8": {"Vzz_1e21_V_per_m2": 2.07, "asymmetry": 0.94}, "C9": {"Vzz_1e21_V_per_m2": 3.25, "asymmetry": 0.31}, "C10": {"Vzz_1e21_V_per_m2": 3.04, "asymmetry": 0.23}, "C11": {"Vzz_1e21_V_per_m2": 3.0, "asymmetry": 0.09}, "O1": {"Vzz_1e21_V_per_m2": 11.9, "asymmetry": 0.27, "isotope": "17O", "quadrupole_coupling_size_MHz": 7.39, "highest_NQR_line_MHz": 2.19}, "O2": {"Vzz_1e21_V_per_m2": -12.4, "asymmetry": 0.9, "isotope": "17O", "quadrupole_coupling_size_MHz": 7.68, "highest_NQR_line_MHz": 2.06}, "O3": {"Vzz_1e21_V_per_m2": -13.2, "asymmetry": 0.77, "isotope": "17O", "quadrupole_coupling_size_MHz": 8.18, "highest_NQR_line_MHz": 2.25}, "O4": {"Vzz_1e21_V_per_m2": 12.4, "asymmetry": 0.21, "isotope": "17O", "quadrupole_coupling_size_MHz": 7.7, "highest_NQR_line_MHz": 2.29}, "O5": {"Vzz_1e21_V_per_m2": -13.4, "asymmetry": 0.82, "isotope": "17O", "quadrupole_coupling_size_MHz": 8.29, "highest_NQR_line_MHz": 2.26}, "O6": {"Vzz_1e21_V_per_m2": 12.0, "asymmetry": 0.17, "isotope": "17O", "quadrupole_coupling_size_MHz": 7.44, "highest_NQR_line_MHz": 2.22}, "O7": {"Vzz_1e21_V_per_m2": 17.0, "asymmetry": 0.91, "isotope": "17O", "quadrupole_coupling_size_MHz": 10.5, "highest_NQR_line_MHz": 2.83}, "S": {"Vzz_1e21_V_per_m2": 0.9, "asymmetry": 0.68, "isotope": "33S", "quadrupole_coupling_size_MHz": 1.52, "highest_NQR_line_MHz": 0.816}}}, "ground_state": {"method": "r²SCAN+rVV10", "program": "dft", "energy_above_hull_meV_per_atom": 190, "magnetic_order": "ferromagnetic", "kind_of_order_is_decided_in_this_method": false}, "notes_on_the_results": {"notes": ["By Löwdin's projections, Cu's d orbitals hold 9.34 electrons, and dxy + dx²−y² − (dxz + dyz)/2 − dz² is −0.56, with z along the axis of Vzz. These counts move charge from anions to cations, so they compare only between sites with like neighbours, and to about 0.03 electron. A positive imbalance makes Vzz more positive, but uneven p orbitals, which aren't counted, often outweigh it.", "Where the asymmetry is near 1, Vzz's sign and axis say little.", "The remaining notes are on the crystal's structure and ground state.", "The magnetic order is undecided, since the lowest states are too close to rank with confidence. The spins lie 7.5 Å or more apart and hardly couple, so they would be paramagnetic at all but the lowest temperatures."]}, "run_times": {"this_property": ["r²SCAN+rVV10 single point with electric field gradients (73 atoms, 72 k-points, spin-polarised): 82 s on 16 vCPUs (AMD EPYC).", "r²SCAN+rVV10 single point (73 atoms, 72 k-points, spin-polarised): 2.0 min on 16 vCPUs (AMD EPYC).", "Together these used 53 vCPU-minutes."]}}